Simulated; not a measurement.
{"formula": "CsRb2Ge2Br7", "space_group": "C2/m", "property": "relaxed structure and formation energy", "method": {"name": "r²SCAN+rVV10", "program": "dft"}, "notes": ["A learned potential took the relaxation's first steps, and DFT finished it. No distortion of lower symmetry was looked for, except any that an order of spins or orbitals brings, so the crystal may be unstable against one.", "The hull is built from a list of measured and predicted phases of these elements, in the same method. Most of those were relaxed by a learned potential and then loosely by DFT, which in a few left the potential's cell as it was.", "A label such as Br1 counts that element's sites, in the structure's order.", "The formation energy is relative to bcc Cs, bcc Rb, diamond Ge and solid Br₂.", "Our list of phases has no other structure of this formula, so none was compared.", "The gap of a halide in r²SCAN+rVV10 is typically 25 to 35% too narrow, by our tests."], "structure": {"cell": {"a": 7.79, "b": 7.73, "c": 14.481, "beta": 105.14}, "sites": [["Cs", "2a", 0, 0, 0], ["Rb", "4i", 0.1745, 0, 0.3609], ["Ge", "4i", 0.3883, 0, 0.7967], ["Br", "2b", 0, 0.5, 0], ["Br", "4i", 0.2995, 0, 0.6021], ["Br", "8j", 0.1625, 0.2448, 0.8022]], "relaxed_in": "r²SCAN+rVV10", "before_relaxation": {"source": "a calculated one from the Alexandria database", "space_group": "C2/m", "cell": {"a": 8.051, "b": 7.924, "c": 14.812, "beta": 105.62}, "sites": [["Cs", "2a", 0, 0, 0], ["Rb", "4i", 0.1746, 0, 0.3617], ["Ge", "4i", 0.3824, 0, 0.7963], ["Br", "2b", 0, 0.5, 0], ["Br", "4i", 0.2966, 0, 0.6039], ["Br", "8j", 0.1637, 0.2433, 0.8001]]}}, "values": {"formation_energy_eV_per_atom": -1.331, "energy_above_hull_meV_per_atom": 15, "cohesive_energy_eV_per_atom": 3.08, "band_gap_eV": 1.25, "gap_is_direct": true, "least_direct_gap_eV": 1.25, "density_g_per_cm3": 3.98, "volume_Å3_per_atom": 35.07, "magnetic_order": "none", "dimensions_of_bonding": 3, "is_polar": false, "nearest_neighbours_Å": {"Ge–Br": 2.6, "Rb–Br": 3.37, "Cs–Br": 3.86}, "neighbours": {"Cs": "12 Br at 3.86 to 3.91 Å [CsBr₁₂ cuboctahedron]", "Rb": "9 Br at 3.37 to 3.99 Å", "Ge": "6 Br at 2.60 to 2.89 Å [GeBr₆ octahedron, uneven bonds, angles 86 to 93°]", "Br1": "2 Ge at 2.84 Å (180° apart) and 4 Cs (2 at 3.86 and 2 at 3.89 Å)", "Br2": "1 Ge at 2.72 Å and 5 Rb (1 at 3.37 and 4 at 3.87 to 3.99 Å)", "Br3": "2 Ge at 2.60 and 2.89 Å (175° apart), 2 Rb at 3.56 and 3.58 Å and 2 Cs at 3.88 and 3.91 Å"}, "lowest_mixture_of_other_formulas": [{"formula": "CsGeBr3", "space_group": "R3m", "share_of_atoms": 0.417, "formation_energy_eV_per_atom": -1.239, "structure_is_from": "the Materials Project"}, {"formula": "Rb3Ge2Br7", "space_group": "P2_1/c", "share_of_atoms": 0.4, "formation_energy_eV_per_atom": -1.329, "structure_is_from": "the Materials Project"}, {"formula": "Rb4GeBr6", "space_group": "R-3c", "share_of_atoms": 0.183, "formation_energy_eV_per_atom": -1.627, "structure_is_by_analogy": true}], "energy_above_that_mixture_meV_per_atom": 15}, "notes_on_the_results": {"notes": ["Through its 6 Br, Ge shares corners with 5 Ge (Ge–Br–Ge 175 to 180°). That count leaves out Cs and Rb.", "No moments survive from a start with parallel spins.", "The band gap is direct, at the zone-boundary point k = (0, 1, 0). Here k is in the reciprocal axes of the conventional cell."], "on_the_method": {"known_error": "On compounds with a large volume per atom in our tests, it missed measured formation enthalpies by 0.06 eV per atom and volumes by 1.7% on average. Its competing phases and elements may have used any of our builds. Put on one zero, their energies agreed within 0.13 meV per atom in nine of ten, but about one magnetic run in fifty ended in another state."}}, "run_times": {"relaxation_and_ground_state": ["The learned potential PET-MAD, first guess at the structure, which DFT may not use (12 atoms): 12 s on 4 vCPUs (AMD EPYC).", "r²SCAN+rVV10 single point (12 atoms, 24 k-points, spin-polarised): 25 s on 4 vCPUs (Intel Xeon).", "r²SCAN+rVV10 relaxation, 2 runs (12 atoms): 17 s (24 k-points, 10 steps) and 22 s (98 k-points, 5 steps) on 16 vCPUs (Intel Xeon).", "r²SCAN+rVV10 single point with band energies, 3 runs (12 atoms, 24 k-points): from 11 s (bands at 22 k-points) to 16 s (bands at 80 k-points) on 16 vCPUs (Intel Xeon), summing to 39 s.", "Together these used 23 vCPU-minutes."]}}